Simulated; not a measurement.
{"material": "amorphous As₁₀Se₉₀", "family": "infrared chalcogenide glasses", "design": {"base": "Se", "second": "As", "second_percent": 10, "third": null, "third_percent": 0, "fourth": null, "fourth_percent": 0}, "nominal_atomic_percent": {"As": 10.0, "Se": 90.0}, "method": "One cell of this glass, which learned potentials quenched from the melt and DFT then relaxed. One cell's values scatter about the glass's. The melts were cooled under a load, which was chosen to bring six trial glasses near their measured densities. So fast a quench leaves more disorder than a real glass has, and the composition may really crystallise or unmix. VASP then calculated the cells in r²SCAN+rVV10 at one k-point, without spin. A cell counts as relaxed if no force is over 0.15 eV/Å. A learned potential proposes how the ions follow a strain or a field, and directions in which it slides are pinned. That can leave one cell's modulus a fifth too high. The moduli are Voigt's averages, an upper bound. Neighbours are counted within 0.4 Å of the sum of their covalent radii but not across four-membered rings, and their means are over the atoms. The mean bond length averages each kind of bond's median. The formation energy is from the elements' crystals and molecules, whose runs had their own cutoff and k-meshes, with no correction. The electrons' responses are plain r²SCAN's. The spectrum is of independent electrons on a finer mesh, with the empty bands raised by HSE06's shift. Tauc's line is fitted where α is 100,000 to 400,000 per cm. The index is at 1550 nm, from that spectrum alone. The index leaves out the defects' absorption, below the Tauc gap or under 0.25 eV in r²SCAN. A nearly gapless cell's index can be a fifth from the others'.", "check_against_measurements": {"summary": "Against measurements on chalcogenide films and glasses, this method's mean error, and its root-mean-square error in a change, were: density 3% low and 4% (32 cases, and 1 with no value); Young's modulus 14% low and 20% (32 cases); index 7% high and 11% (18 cases); dielectric constant κ 4% high and 24% (8 cases, and 2 with no value); Tauc gap 22% low and 29% (27 cases). Over amorphous materials of all sorts, they were 1% high and 2% for 50 bond lengths, and 1% high and 13% for 53 coordination numbers. Between like materials the Tauc gap did no better than predicting no change. There were too few cases to judge dielectric constant κ. No formation energy or thermal conductivity was compared.", "properties": {"density": {"bar": "met", "least_change_taken_as_resolved": "10%"}, "Young's modulus": {"bar": "missed, with an error in a change of 20%, against a bar of 13% and 44% for predicting no change", "least_change_taken_as_resolved": "22%"}, "refractive index": {"bar": "missed, with an error in a change of 11%, against a bar of 3.5% and 22% for predicting no change", "least_change_taken_as_resolved": "13%"}, "mean bond length": {"bar": "missed, with an error in a change of 2.7% among films, against a bar of 2% and 22% for predicting no change", "least_change_taken_as_resolved": "4%"}, "mean coordination number": {"bar": "missed, with an error in a change of 13% (15% among films), against a bar of 10% and 69% for predicting no change", "least_change_taken_as_resolved": "17%"}}, "failed": {"Tauc gap, between like materials": "an error in a change of 29%, against a bar of 9% and 24% for predicting no change"}}, "atoms_in_the_cell": {"As": 10, "Se": 90}, "density_g_per_cm3": 4.225, "youngs_modulus_gpa": 12.518, "mean_coordination": 2.1, "mean_bond_length_angstrom": 2.376, "formation_energy_ev_per_atom": 0.051, "static_dielectric_constant": 7.808, "refractive_index": 2.592, "tauc_gap_ev": 1.629, "bulk_modulus_gpa": 8.932, "shear_modulus_gpa": 4.942, "electronic_dielectric_constant": 6.658, "hse06_gap_between_levels_at_gamma_ev": 2.079, "failures": [], "structure_from_the_learned_potential": {"cubic_cell_side_angstrom": 14.479, "positions_angstrom": {"As": [[2.969, 9.598, 10.883], [10.37, 3.434, 3.646], [6.028, 9.304, 12.999], [14.34, 0.366, 12.498], [3.186, 4.6, 8.756], [1.758, 12.212, 5.431], [4.343, 7.252, 1.939], [4.108, 1.444, 7.835], [13.307, 5.65, 11.467], [4.172, 4.18, 0.157]], "Se": [[11.243, 6.118, 12.593], [4.893, 8.339, 8.453], [0.018, 2.127, 2.341], [1.759, 7.53, 10.564], [4.187, 12.186, 8.774], [2.213, 10.905, 8.985], [6.127, 3.592, 2.98], [12.767, 13.124, 5.524], [12.597, 10.674, 13.155], [14.258, 6.041, 7.882], [8.669, 0.457, 6.564], [0.647, 13.937, 9.297], [14.214, 1.611, 9.124], [6.821, 3.475, 10.185], [5.86, 5.834, 0.625], [11.502, 7.761, 9.011], [3.884, 12.379, 2.332], [7.42, 9.57, 0.478], [3.042, 2.394, 9.778], [3.438, 5.72, 3.537], [6.854, 1.149, 9.776], [8.835, 6.36, 1.866], [8.964, 0.655, 8.896], [12.978, 1.037, 5.682], [1.436, 4.612, 7.074], [14.364, 12.568, 3.95], [10.663, 6.867, 3.255], [5.784, 6.886, 10.107], [10.134, 12.289, 0.961], [3.03, 14.227, 5.033], [7.927, 7.777, 10.427], [5.221, 11.54, 13.572], [2.003, 1.071, 6.674], [10.035, 4.749, 11.055], [7.43, 9.961, 11.149], [5.903, 8.325, 3.461], [2.569, 9.547, 14.335], [1.044, 7.893, 0.441], [1.073, 5.737, 2.934], [8.989, 5.736, 7.116], [4.239, 7.127, 6.557], [10.895, 1.092, 3.056], [9.059, 7.903, 0.129], [10.497, 7.486, 6.87], [8.014, 2.606, 5.901], [10.529, 3.911, 7.294], [12.308, 10.072, 6.189], [11.015, 9.954, 9.564], [7.619, 0.687, 1.266], [12.557, 11.199, 8.221], [2.872, 10.835, 3.786], [0.728, 8.206, 7.685], [10.55, 0.93, 11.867], [6.178, 6.838, 5.227], [4.66, 3.698, 7.101], [12.45, 6.08, 1.958], [14.087, 7.931, 11.506], [10.859, 10.766, 2.666], [2.656, 1.259, 0.025], [6.227, 12.687, 5.0], [7.868, 10.32, 7.326], [14.01, 9.018, 1.893], [8.885, 14.419, 3.185], [4.028, 13.569, 10.676], [11.047, 1.021, 14.129], [5.437, 2.5, 13.421], [7.968, 2.93, 1.543], [14.277, 4.571, 13.383], [3.375, 5.584, 12.852], [13.604, 11.041, 0.73], [13.822, 12.981, 11.034], [12.259, 1.176, 7.88], [6.17, 11.99, 2.77], [6.076, 1.919, 4.576], [1.551, 10.657, 12.503], [13.098, 14.301, 14.463], [1.823, 13.821, 13.424], [14.479, 9.151, 5.68], [5.696, 10.808, 6.214], [11.817, 3.786, 1.744], [9.089, 10.126, 3.995], [0.52, 3.737, 3.983], [11.943, 4.081, 5.439], [11.451, 2.877, 10.869], [1.737, 4.07, 12.156], [7.316, 3.569, 12.483], [5.94, 13.102, 11.958], [2.069, 0.923, 2.257], [9.324, 11.468, 6.02], [10.221, 10.994, 13.525]]}}, "structure_relaxed_by_dft": {"cubic_cell_side_angstrom": 14.562, "positions_angstrom": {"As": [[2.983, 9.502, 10.825], [10.585, 3.516, 3.712], [6.128, 9.288, 13.06], [0.306, 0.543, 12.712], [3.261, 4.652, 8.773], [1.612, 12.27, 5.588], [4.187, 7.136, 2.037], [4.001, 1.439, 7.825], [13.414, 5.607, 11.5], [4.108, 4.251, 0.145]], "Se": [[11.415, 6.169, 12.712], [4.955, 8.405, 8.362], [0.091, 2.316, 2.072], [1.769, 7.427, 10.438], [4.139, 12.202, 8.913], [2.146, 10.957, 9.058], [6.108, 3.468, 3.224], [12.635, 13.177, 5.358], [12.711, 10.758, 13.107], [14.371, 6.048, 7.766], [8.627, 0.307, 6.805], [0.811, 14.16, 9.327], [14.343, 1.702, 9.027], [6.826, 3.541, 10.329], [5.832, 5.796, 0.841], [11.725, 7.772, 8.999], [3.636, 11.872, 2.429], [7.626, 9.655, 0.337], [2.981, 2.462, 9.777], [3.423, 5.623, 3.738], [6.697, 1.207, 9.966], [8.908, 6.61, 2.14], [8.776, 0.501, 9.149], [12.517, 0.95, 5.819], [1.569, 4.698, 7.025], [14.483, 12.929, 3.958], [10.792, 7.274, 3.358], [5.877, 6.97, 10.01], [10.331, 12.508, 0.83], [3.235, 14.023, 5.277], [7.968, 7.965, 10.39], [5.13, 11.426, 13.732], [2.009, 1.081, 6.472], [10.007, 4.957, 11.215], [7.325, 10.119, 11.121], [5.698, 8.441, 3.41], [2.472, 9.418, 14.32], [0.738, 8.001, 0.387], [1.049, 5.834, 3.335], [9.036, 5.667, 7.34], [4.392, 7.081, 6.495], [11.324, 1.316, 2.916], [9.03, 7.769, 0.115], [10.484, 7.448, 6.969], [8.169, 2.464, 5.999], [10.608, 3.84, 7.34], [12.283, 9.986, 6.088], [11.152, 9.941, 9.539], [8.014, 0.705, 1.526], [12.54, 11.234, 8.057], [2.829, 10.639, 4.251], [0.728, 8.22, 7.564], [10.454, 1.204, 12.002], [6.31, 6.985, 5.116], [4.689, 3.672, 7.108], [12.574, 6.352, 2.113], [14.223, 7.894, 11.438], [10.832, 10.742, 2.408], [3.126, 0.825, 0.487], [6.273, 12.753, 4.853], [8.018, 10.246, 7.083], [14.083, 9.364, 1.88], [9.43, 0.006, 3.334], [3.985, 13.571, 10.839], [11.416, 1.432, 14.125], [5.433, 2.581, 13.578], [8.017, 2.977, 1.759], [14.363, 4.592, 13.466], [3.362, 5.64, 12.889], [13.726, 11.305, 0.525], [14.135, 13.394, 11.182], [12.295, 0.986, 8.15], [6.015, 11.875, 2.705], [6.181, 1.728, 4.728], [1.598, 10.575, 12.447], [13.219, 14.487, 14.367], [2.016, 13.756, 13.768], [14.469, 9.159, 5.588], [5.775, 10.95, 6.214], [11.804, 4.156, 1.709], [8.974, 10.309, 3.693], [0.344, 3.718, 3.951], [12.101, 4.186, 5.559], [11.244, 3.027, 10.747], [1.786, 3.983, 12.359], [7.304, 3.666, 12.633], [5.841, 13.042, 12.172], [1.935, 0.855, 2.481], [9.379, 11.506, 5.788], [10.339, 11.29, 13.449]]}}, "run_times": ["melt and quench on a learned NEP in LAMMPS, and an anneal on PET-MAD-S 1.6, 6 runs (100 atoms): 1,064 to 1,419 s each on 4 vCPUs (AMD EPYC, Intel Xeon).", "r²SCAN+rVV10 relaxation in VASP, 6 runs (100 atoms): 663 to 2,083 s each on 16 vCPUs (AMD EPYC, Intel Xeon).", "r²SCAN response to a field in VASP, 4 runs (100 atoms): 1,435 to 2,652 s each on 16 vCPUs (AMD EPYC).", "r²SCAN+rVV10 force constants in VASP, 4 runs (100 atoms): 408 to 876 s each on 16 vCPUs (AMD EPYC, Intel Xeon).", "r²SCAN+rVV10 elastic constants in VASP, 6 runs (100 atoms): 804 to 1,569 s each on 16 vCPUs (AMD EPYC, Intel Xeon).", "HSE06 levels in VASP, 4 runs (100 atoms): 183 to 246 s each on 16 vCPUs (AMD EPYC, Intel Xeon).", "r²SCAN optical spectrum in VASP, 4 runs (100 atoms): 616 to 872 s each on 16 vCPUs (AMD EPYC)."]}